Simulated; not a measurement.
{"fragment": "CH3C(C)OH", "formula": "C3H4O", "face": "Ir(111)", "about": "Part of a network of reactions for the thermal atomic layer deposition of Ir on itself. The slab was cut from the crystal at rev-vdW-DF2's lattice (a = 3.859 Å), and is 11.1 Å thick, with its lowest 67% of atoms held. In rev-vdW-DF2's tests of this slab with Cl, CO and an adatom, a finer k-mesh than the energies' moved an energy of adsorption by up to 0.02 eV (1.0%), a wider cell (where the site was the same) by 0.05 eV (2.3%), and more held layers by 0.06 eV (2.9%), where the percentages are of those energies' mean size.", "method": "Plane-wave PAW DFT. rev-vdW-DF2 made the structures and vibrations, from starts that learned potentials proposed, and r²SCAN+rVV10, optB88-vdW and RPBE are single points on those structures. optB88-vdW is close kin to rev-vdW-DF2, so their agreement shows little, and RPBE has no dispersion, so it binds large fragments too weakly. A star marks what is adsorbed. Each fragment is alone in its cell on a clean face, where a film that grows is crowded and rough. Energies are electronic, with no zero-point energy unless they say so. The slab is Ir96, with its lowest 64 atoms held, in a cell of 1.03 nm² by 30 Å, with a dipole correction. Its k-mesh is 2×2 shifted for structures and 3×3 shifted for energies, which are extrapolated from a Gaussian smearing of 0.2 eV. Each energy had a search for lower electronic states. rev-vdW-DF2's also tested for a magnet, and the other methods have spin only where it found one. Free molecules and solids were relaxed in rev-vdW-DF2 too, in cells and meshes of their own, and each method has one cutoff for them and the slab. Atoms count as bonded within 1.22 times the sum of their covalent radii plus 0.1 Å, and hollows of different stacking aren't told apart. Wavenumbers are with the slab held still, so by the reduced mass the stretch of a bond to one of its atoms is too low, by up to about half where that atom is much the lighter.", "search": "The learned potential PET-MAD relaxed 56 starts, which were made by docking it at random sites. It then tried 32 changes to the lowest. Another learned potential relaxed 96 more starts. DFT relaxed 5 of the proposed structures.", "known_errors": ["Against 9 binding energies of H, O and small molecules on Ru, Rh and Ir, derived from measurements, the mean absolute error was 0.33 eV (29% of the mean size) in rev-vdW-DF2, 0.49 (43%) in r²SCAN+rVV10, 0.33 (29%) in optB88-vdW and 0.29 (25%) in RPBE. In rev-vdW-DF2, all of them were too strong. RPBE's error is mostly that of NH₃ and two alkanes, which it binds too weakly or not at all. In rev-vdW-DF2, 7 differences between them of over 0.2 eV (0.61 on average) were 25% off, and 100% had the right sign. So rev-vdW-DF2 missed our pass mark (0.2 eV and 25%, with differences under 50% off and 85% right in sign). Trends between faces are barely tested. No measured case had a halogen, a precursor or a large ligand, or was on Mo or a compound.", "A random 75 early fragments were searched again, about three times as hard and from another seed. In rev-vdW-DF2 that found a state over 0.1 eV lower (3% of a mean formation energy) in 6 of them, by at most 0.8 eV. The larger ones among them had had about 50 to 65 starts on PET-MAD, where later ones have 112."], "formation_energy_eV": {"reaction": "3 CH4(g) + H2O(g) → CH3C(C)OH* + 5 H2(g)", "rev-vdW-DF2": 2.11, "r²SCAN+rVV10": 2.31, "optB88-vdW": 2.17, "RPBE": 3.39, "range": "1.28 eV, 51% of their mean size (0.20 eV without RPBE)", "signs": "agree"}, "in_rev-vdW-DF2": {"bonded": "C to 3 Ir", "bonds_to_the_slab_Å": {"C1–Ir(s)": [2.01, 2.02, 2.08]}, "own_bonds_Å": {"C1–C2": 1.41, "C2–C3": 1.49, "C3–H4": 1.1, "C3–H5": 1.1, "C3–H6": 1.1, "C2–O7": 1.33, "O7–H8": 0.99}, "bader_charge_e": -0.11, "bader_charges_e": {"C1": -0.39, "C2": 0.61, "C3": 0.04, "H4": 0.05, "H5": 0.05, "H6": 0.04, "O7": -1.07, "H8": 0.56}, "work_function_eV": {"clean": 5.75, "with_it": 5.09}, "d_band_centre_of_the_bonded_atoms_when_clean_eV": -2.13, "largest_move_of_a_slab_atom_Å": 0.1, "wavenumbers_cm-1": "45 83 110 162 242 293 402 459 522 630 653 904 991 995 1195 1310 1351 1390 1404 1459 2936 3003 3040 3292", "poses_and_their_eV_above_it_on_the_structures_mesh": [["C to 3 Ir", 0.0], ["C to 3 Ir", 0.05]], "structure_Å": "C1 0.00 0.00 1.29; C2 0.55 -0.42 2.52; C3 1.50 0.37 3.36; H4 2.30 -0.28 3.74; H5 0.95 0.78 4.22; H6 1.93 1.20 2.78; O7 0.09 -1.52 3.12; H8 -0.56 -1.96 2.51; Ir(s) -1.38 -0.83 0.09; Ir(s) 1.45 -0.84 0.07; Ir(s) 0.03 1.61 0.09"}, "run_times": ["a search for a fragment's poses with the learned potential PET-MAD (104 atoms): 315 s on 16 vCPUs (AMD EPYC).", "relaxations with a learned potential, and not DFT (104 atoms): 12 s on one shared H100.", "rev-vdW-DF2 relaxation of a slab, 6 runs (96 to 104 atoms): 58 to 269 s each on 16 vCPUs (AMD EPYC).", "rev-vdW-DF2 single point on a slab, with a search for lower electronic states, 3 runs (96 to 104 atoms): 37 to 536 s each on 16 vCPUs (AMD EPYC).", "r²SCAN+rVV10 single point on a slab, with a search for lower electronic states, 2 runs (96 to 104 atoms): 239 to 276 s each on 16 vCPUs (AMD EPYC).", "optB88-vdW single point on a slab, with a search for lower electronic states, 2 runs (96 to 104 atoms): 70 to 81 s each on 16 vCPUs (AMD EPYC).", "RPBE single point on a slab, with a search for lower electronic states, 2 runs (96 to 104 atoms): 52 to 58 s each on 16 vCPUs (AMD EPYC).", "rev-vdW-DF2 force constants of an adsorbate by finite differences in the DFT code, 2 runs (104 atoms): 572 to 654 s each on 16 vCPUs (AMD EPYC)."]}